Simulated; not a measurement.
{"property": "XPS core-level shifts at a defect", "host": "wurtzite AlN", "formula": "AlN", "space_group": "P6_3mc", "defect": "C on a site of N next to a vacancy of N", "symbol": "C_N–v_N(+2)", "charge": 2, "series": ["Core-level shifts of C in wurtzite AlN", "Core-level shifts of the host's atoms around a guest on a site of N next to a vacancy of N in wurtzite AlN"], "method": "Every value is calculated by DFT, and not measured, in the plane-wave PAW program VASP 6.6.1. The cell has 160 sites, on a lattice from r²SCAN in our DFT code, with one mean-value k-point, a cutoff of 410 eV and the PAW files Al_GW, C and N. The start is the lowest state of this charge in an earlier search of many sites, shapes and spins, in r²SCAN and HSE06. Its relaxation is in the meta-GGA r²SCAN, as a closed shell. That state's bonds, charges and core levels are used to choose at most three atoms, within 5.5 Å of the defect. On that structure, r²SCAN, the screened hybrid HSE06 and the GGA PBEsol give each one's binding energy as the difference of two total energies (ΔSCF), without and with a whole core hole. Its electron leaves the cell, the valence electrons relax, and the atoms and the other core electrons are held. The hole has no spin, and there is no spin–orbit coupling. Such an energy holds a constant of the PAW file, so only its shift is given, from a reference in the same supercell. Our own code aligns each cell with the perfect one by its far atoms' core levels, and takes out the potential of a charged defect's images, as Kumagai and Oba's point charges (Phys. Rev. B 89, 195205) in the crystal's calculated static permittivity. Bader charges are from critic2, with the smooth valence density summed in the whole density's basins, so they can differ from all-electron ones. The warm-ups start from neutral atoms' density, which in a charged cell draws a harmless warning from VASP's mixer (BRMIX).", "definitions": "A positive shift is to a higher binding energy. It's that between two peaks of one sample, with one Fermi level, in the limit of few defects. A defect that moves the Fermi level also moves all the peaks together, which isn't counted. A charged defect's own potential is counted, with no screening by free carriers or by a nearby defect of the other sign. The initial-state part is from the Kohn–Sham core level in the ground state, and the screening part is the rest, which is negative where the electrons screen the hole better than at the reference. The final state is the one that an SCF with a closed shell reached, and there are no satellites, widths or intensities. Few atoms lie beside a dilute defect, so a shift doesn't show that its peak could be seen. A small v is a vacancy.", "lab_check": "This method missed its lab check, whose mark was a mean miss of 25%. On 36 shifts of a host's atom with one or two known bonds changed, r²SCAN's mean miss was 0.63 eV, or 56% of the measured shifts' mean size (59% in HSE06 and 52% in PBEsol). Of the 34 that were measured at 0.3 eV or more, it gave 33 the right sign and 1 almost no shift, but it gave the smaller shift of Si–H in silicon the wrong sign. All are lines of O, C, Si, Ge or As, so no metal's line was checked, and none was measured at a lone defect in a bulk crystal. They are of the same bond at a surface, at an interface or in a film, where its strain, screening and charge differ. Our shift was too large in 13 of the 14 where our defect was charged (mostly O–H), and too small in 15 of the 22 where it was neutral. On 6 shifts between two forms of a guest, mostly in heavily doped or implanted samples, r²SCAN's mean miss was 2.55 eV (89%), with every sign right. Most of that miss is from two shifts in SiO₂ between forms of opposite charge, which it made about 2.5 times too large.", "known_error": "In our tests in r²SCAN, a cell about twice as large moved 35 shifts at 16 charged defects by a mean 0.02 eV (1.5% of their mean size) and at most 0.08, and 12 shifts at 6 neutral ones by a mean 0.04 eV (6%) and at most 0.15, at a deep defect in silicon. A cutoff of 600 eV with harder PAW files for the light elements moved 20 shifts by a mean 0.01 eV (0.7%). Like atoms' core levels in the perfect cells differ by up to 0.04 eV, and mostly by under 0.01, so a shift of under 0.1 eV means little. Searching 61 defects again, with three times the random moves, found a lower state at 7 of their 183 stable charges (4%).", "notes": ["In our tests on a few gas molecules, the frozen core of this PAW file for Al put two Al 2p shifts a mean 0.15 eV (12%) off all-electron ΔSCF's in PySCF."], "lines": [{"line": "C 1s", "atom": "C1", "which": "the defect's own C", "neighbours_in_r²SCAN": "4 Al at 1.85 to 1.94 Å", "Bader_charge_in_r²SCAN_e": -2.87, "against": "the line of C_N(-1) in the same crystal", "shift_eV": {"r²SCAN": 1.95, "HSE06": 1.97, "PBEsol": 1.89}, "agreement_between_methods": "The three methods agree on the sign. They span 0.08 eV, or 4% of their mean size.", "parts_in_r²SCAN_eV": {"initial_state": 2.22, "screening": -0.27}, "alignment_and_images_included_in_r²SCAN_eV": 1.15, "reference_sites_in_r²SCAN": [{"neighbours": "4 Al at 1.89 to 1.91 Å", "Bader_charge_e": -2.94}]}, {"line": "Al 2p", "atom": "Al2", "which": "the Al whose bonds the defect changes most, or one of several such, which is on or near a site of its own, 1.8 Å from the nearest part of the defect", "neighbours_in_r²SCAN": "2 N at 1.83 Å and 1 C at 1.85 Å", "Bader_charge_in_r²SCAN_e": 2.23, "against": "the line of Al in the perfect crystal", "shift_eV": {"r²SCAN": 0.66, "HSE06": 0.75, "PBEsol": 0.71}, "agreement_between_methods": "The three methods agree on the sign. They span 0.09 eV, or 13% of their mean size.", "parts_in_r²SCAN_eV": {"initial_state": 0.86, "screening": -0.2}, "alignment_and_images_included_in_r²SCAN_eV": 0.74, "reference_sites_in_r²SCAN": [{"neighbours": "4 N at 1.89 to 1.90 Å", "Bader_charge_e": 2.4}]}, {"line": "N 1s", "atom": "N17", "which": "of the N at and around the defect, the one with the largest initial-state shift, which is on or near a site of its own, 4.8 Å from the nearest part of the defect", "neighbours_in_r²SCAN": "5 Al at 1.93 to 2.20 Å", "Bader_charge_in_r²SCAN_e": -2.43, "against": "the line of N in the perfect crystal", "shift_eV": {"r²SCAN": 1.4, "HSE06": 1.41, "PBEsol": 1.35}, "agreement_between_methods": "The three methods agree on the sign. They span 0.06 eV, or 4% of their mean size.", "parts_in_r²SCAN_eV": {"initial_state": 1.53, "screening": -0.13}, "alignment_and_images_included_in_r²SCAN_eV": 0.6, "reference_sites_in_r²SCAN": [{"neighbours": "4 Al at 1.89 to 1.90 Å", "Bader_charge_e": -2.4}]}], "structure_in_r²SCAN": {"shape": "One C lies on a 4-fold site of N, with 4 Al at 1.85 to 1.94 Å. A 4-fold site of N is empty, 3.01 Å from the C. Of the host's other atoms, these have drawn together: Al–N from 3.08 to 2.20 Å.", "largest_force_eV_per_Å": 0.02, "triplet_above_the_closed_shell_at_this_structure_and_k_point_eV": 1.75, "nearest_and_most_shifted_atoms": {"columns": "atom, x, y and z (Å from the defect's middle), Bader charge (e), and initial-state shift (eV; Al 2p, C 1s and N 1s) from its own site in the perfect crystal, or for one of the defect's own atoms from its reference", "rows": ["C1 0.752 -0.435 1.230 -2.87 +2.22", "Al2 1.116 -0.647 -0.568 +2.23 +0.86", "Al3 -0.787 0.457 1.868 +2.38 +0.38", "Al4 0.776 -2.274 1.852 +2.37 +0.25", "Al5 2.355 0.467 1.853 +2.37 +0.24", "Al6 -2.611 -0.647 -0.492 +2.31 +1.72", "Al7 -0.750 2.597 -0.489 +2.31 +1.70", "Al8 -0.745 0.433 -3.851 +2.37 +1.38", "Al9 0.787 -0.454 4.310 +2.40 +0.55", "N10 -0.785 0.454 3.766 -2.39 +0.49", "N11 -3.853 0.442 -1.243 -2.39 +1.27", "N12 0.811 3.123 -1.239 -2.39 +1.26", "N13 -2.324 -0.478 -3.754 -2.40 +1.07", "N14 -2.312 3.126 -1.242 -2.39 +1.25", "N15 -2.296 -2.266 -1.240 -2.39 +1.29", "N16 -2.360 -0.454 1.290 -2.40 +1.10", "N17 -0.751 0.435 -6.056 -2.43 +1.53"]}, "references": {"C_N(-1)": "One C lies on a 4-fold site of N, with 4 Al at 1.89 to 1.91 Å."}, "primitive_cell_Å": ["3.1071 0.0000 0.0000", "-1.5536 2.6908 0.0000", "0.0000 0.0000 4.9789"], "supercell_matrix": [[-4, 0, 0], [1, -2, 2], [2, 5, 0]], "nearest_image_Å": 12.4}, "run_times": ["r²SCAN relaxation in VASP, with core levels and a triplet's single point, 2 runs (159 to 160 atoms): 406 to 478 s each on 16 vCPUs (AMD EPYC).", "r²SCAN relaxation of the perfect cell in VASP, with core levels (160 atoms): 205 s on 16 vCPUs (AMD EPYC).", "r²SCAN single point in VASP, and its Bader charges in critic2, 3 runs (159 to 160 atoms): 245 to 312 s each on 16 vCPUs (AMD EPYC).", "r²SCAN single points without a core hole and with each, in VASP, from a semilocal warm-up, 4 runs (159 to 160 atoms): 252 to 893 s each on 16 vCPUs (AMD EPYC).", "HSE06 single point without a core hole, in VASP, from a semilocal warm-up, 3 runs (159 to 160 atoms): 491 to 636 s each on 16 vCPUs (AMD EPYC, Intel Xeon).", "HSE06 single point with a core hole, in VASP, from a semilocal warm-up, 6 runs (159 to 160 atoms): 383 to 589 s each on 16 vCPUs (AMD EPYC, Intel Xeon).", "PBEsol single points without a core hole and with each, in VASP, from a semilocal warm-up, 4 runs (159 to 160 atoms): 89 to 318 s each on 16 vCPUs (AMD EPYC, Intel Xeon).", "PBEsol single point without a core hole, in VASP, from a semilocal warm-up (160 atoms): 59 s on 16 vCPUs (Intel Xeon)."]}